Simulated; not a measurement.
{"formula": "Y2AuAl", "space_group": "P4/mmm", "property": "Bader charges", "method": {"name": "r²SCAN, with Bader's analysis of the density", "program": "our DFT code", "known_error": "In our tests on over 100 crystals, our DFT code's and VASP's mean charges of an element differed by 0.01 e in the median, and by about 0.3 e at most, in perchlorates, where our DFT code's match a calculation with all the electrons."}, "notes": ["A Bader charge is not an oxidation state: in a salt it's usually smaller, and in an alloy it also counts how the atoms share the space.", "Our own script averages the atoms' charges, and gives any maximum of the density on a bond between two like atoms of a non-metal or metalloid to those atoms.", "Electrons between the atoms, as in an electride, count as an atom's unless the density has a maximum there.", "The values leave out spin–orbit coupling."], "values": {"mean_charges_e": {"Y": 1.58, "Au": -1.85, "Al": -1.32}, "mean_basin_volumes_Å3": {"Y": 16.7, "Au": 31.9, "Al": 29.0}}, "structure": {"cell": {"a": 5.118, "c": 3.599}, "sites": [["Y", "2e", 0, 0.5, 0.5], ["Au", "1a", 0, 0, 0], ["Al", "1c", 0.5, 0.5, 0]], "relaxed_in": "r²SCAN", "starting_structure": "a calculated one from the Alexandria database"}, "ground_state": {"method": "r²SCAN", "program": "our DFT code", "energy_above_hull_meV_per_atom": 88, "magnetic_order": "none"}, "notes_on_the_results": {"notes": ["The remaining notes are on the crystal's structure and ground state.", "Another structure of this formula, one from Alexandria in space group Amm2, lies 57 meV per atom below the crystal."]}, "run_times": {"this_property": ["Our DFT code, r²SCAN single point with Bader charges (4 atoms, 2,106 k-points): 8 s on 4 vCPUs (AMD EPYC)."]}}